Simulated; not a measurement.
{"formula": "CaCl2·4H2O", "space_group": "P-1", "property": "refractive index and optical absorption", "method": {"name": "r²SCAN+rVV10 by independent particles, moved to HSE06's gap, without excitons, local fields, phonons or spin–orbit coupling", "program": "dft", "known_error": "In our tests on 54 crystals with direct gaps over 1.2 eV, it missed the refractive index measured below the gap by 3% on average, while Abbe numbers were about a quarter too high, and absorption near the edge was often only half the measured."}, "notes": ["Local fields would lower the index and the absorption most for light polarised perpendicular to its chains.", "The onsets share the error of HSE06's gap. In our tests on 19 crystals other than halides to which it gave over 6 eV, HSE06 missed the measured gap, mostly an edge of absorption, by 0.65 eV on average, and was usually too narrow.", "The remaining notes are on the crystal's structure and ground state.", "The gap in r²SCAN+rVV10 is typically 20 to 30% too narrow, by our tests."], "structure": {"cell": {"a": 6.229, "b": 6.529, "c": 8.24, "alpha": 93.65, "beta": 96.1, "gamma": 110.53}, "sites": [["Ca", "2i", 0.0049, 0.3813, 0.2453], ["O", "2i", 0.1824, 0.6858, 0.4724], ["O", "2i", 0.2576, 0.2626, 0.0821], ["O", "2i", 0.239, 0.9876, 0.7739], ["O", "2i", 0.3013, 0.482, 0.7811], ["H", "2i", 0.185, 0.8251, 0.4346], ["H", "2i", 0.241, 0.2876, 0.9667], ["H", "2i", 0.2373, 0.1073, 0.083], ["H", "2i", 0.2374, 0.0558, 0.672], ["H", "2i", 0.3219, 0.4093, 0.6797], ["H", "2i", 0.3472, 0.7116, 0.5028], ["H", "2i", 0.4007, 0.0498, 0.8247], ["H", "2i", 0.4574, 0.5807, 0.8312], ["Cl", "2i", 0.2382, 0.7572, 0.093], ["Cl", "2i", 0.284, 0.2084, 0.4502]], "relaxed_in": "r²SCAN+rVV10", "starting_structure": "a calculated one from the Materials Project"}, "values": {"refractive_index_at_long_wavelengths": 1.6, "electronic_permittivity": 2.57, "refractive_index_at_589_nm": 1.62, "refractive_index_at_589_nm_by_polarisation": {"at 41° from a": 1.59, "at 44° from b": 1.63, "at 57° from a": 1.63}, "birefringence_at_long_wavelengths": 0.04, "birefringence_at_589_nm": 0.042, "abbe_number": 58, "onset_of_direct_absorption_at_1_per_μm_eV": 6.89, "onset_above_band_gap_eV": 0.1, "onset_of_direct_absorption_at_10_per_μm_eV": 7.76, "direct_absorption_at_589_nm_per_μm": 0, "efficiency_of_an_ideal_solar_cell_0.5_μm_thick_by_direct_absorption_percent": 0.0}, "ground_state": {"method": "r²SCAN+rVV10", "program": "dft", "energy_above_hull_meV_per_atom": 0, "magnetic_order": "none"}, "notes_on_the_results": {"notes": ["Every transition is moved up by 0.92 eV, which makes the least direct gap 6.79 eV, as in HSE06. That is also its band gap.", "The transition across r²SCAN+rVV10's least direct gap, at Γ, is allowed: its Kane energy 2|p|²/m is 1.87 eV, as a mean over polarisations.", "Some polarisation reaches 1 per μm at 6.80 eV, and at 7.05 eV all of them do, a spread of 0.25 eV. The first polarisation lies at 42° from b and the last at 46° from c, 83° apart.", "Up to 14 eV, the mean ε₂, smoothed by 0.1 eV, has a peak of 3.5 at 10.0 eV."]}, "run_times": {"this_property": ["HSE06 single point with band energies (30 atoms, 18 k-points, bands at 6 k-points): 34 s on 16 vCPUs (Intel Xeon).", "r²SCAN+rVV10 single point with independent-particle optics (30 atoms, 64 k-points, 145 bands, k·p interpolation between the k-points): 49 s on 16 vCPUs (Intel Xeon).", "r²SCAN+rVV10 single point with independent-particle optics (30 atoms, 64 k-points, 1 k-point for the optics, 64 empty bands): 28 s on 16 vCPUs (Intel Xeon).", "Together these used 30 vCPU-minutes."]}}